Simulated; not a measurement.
{"formula": "InAlS2", "space_group": "C2/m", "property": "refractive index and optical absorption", "method": {"name": "r²SCAN+rVV10 by independent particles, moved to HSE06's gap, without excitons, local fields, phonons or spin–orbit coupling", "program": "dft", "known_error": "In our tests on 54 crystals with direct gaps over 1.2 eV, it missed the refractive index measured below the gap by 3% on average, while Abbe numbers were about a quarter too high, and absorption near the edge was often only half the measured."}, "notes": ["The onsets share the error of HSE06's gap. In our tests on 150 semiconductors to which it gave 1 to 4 eV, HSE06 missed the measured gap by 0.3 eV on average, and was up to about 1 eV too narrow in ionic ones.", "Coordinates of k are in the reciprocal axes of the conventional cell."], "caution": "The crystal's structure or ground state is in some doubt; see the notes after the results.", "values": {"refractive_index_at_long_wavelengths": 2.74, "electronic_permittivity": 7.53, "refractive_index_at_589_nm": 2.96, "refractive_index_at_589_nm_by_polarisation": {"nearly perpendicular to the ab plane": 2.74, "at 3° from b": 3.0, "at 10° from a": 3.26}, "birefringence_at_long_wavelengths": 0.502, "birefringence_at_589_nm": 0.527, "abbe_number": null, "onset_of_direct_absorption_at_1_per_μm_eV": 1.55, "onset_above_band_gap_eV": 0.52, "onset_of_direct_absorption_at_10_per_μm_eV": 1.99, "direct_absorption_at_589_nm_per_μm": 11, "efficiency_of_an_ideal_solar_cell_0.5_μm_thick_by_direct_absorption_percent": 18.0}, "structure": {"cell": {"a": 6.123, "b": 12.305, "c": 5.89, "beta": 119.08}, "sites": [["In", "4g", 0, 0.1948, 0], ["Al", "4i", 0.4801, 0, 0.736], ["S", "4h", 0, 0.3599, 0.5], ["S", "4i", 0.1812, 0, 0.8548]], "relaxed_in": "r²SCAN+rVV10", "starting_structure": "a calculated one from the Alexandria database"}, "ground_state": {"method": "r²SCAN+rVV10", "program": "dft", "energy_above_hull_meV_per_atom": 78, "magnetic_order": "none"}, "notes_on_the_results": {"notes": ["Every transition is moved up by 0.28 eV, which makes the least direct gap 1.55 eV, as in HSE06. The band gap in HSE06 is 1.03 eV, and without phonons nothing is absorbed between the two.", "The transition across r²SCAN+rVV10's least direct gap, at a point near k = (0, 0.83, 0.5), is allowed: its Kane energy 2|p|²/m is 3.04 eV, as a mean over polarisations.", "Some polarisation reaches 1 per μm at 1.55 eV, and at 2.33 eV all of them do, a spread of 0.78 eV. The first polarisation lies at 15° from a and the last nearly perpendicular to the ab plane, 79° apart.", "Up to 9 eV, the mean ε₂, smoothed by 0.1 eV, has peaks of 6.0 at 3.4 eV, 8.4 at 5.3 eV and 6.5 at 7.9 eV.", "Light of 589 nm lies above the direct gap, so the index there is the real part of a complex one, which we haven't tested and which can change fast with the wavelength. The mean index doesn't rise from 656 nm to 486, where it is 3.06 and 2.97, so it has no Abbe number.", "Sunlight (AM1.5G) offers 46.8 mA/cm² above the band gap of 1.03 eV, of which a film 500 nm thick on a mirror, with no reflection at its front, absorbs 27.2 by direct transitions. With only the radiative loss of a perfect absorber with that gap, a film's efficiency would be 18.0%. With so indirect a gap a real film also absorbs with a phonon's help, as silicon does, and could be far more efficient.", "The remaining notes are on the crystal's structure and ground state.", "The crystal's relaxation began in space group P-1 with 8 atoms in the primitive cell, and ended within 0.03 Å of the higher symmetry of space group C2/m.", "The crystal lies 78 meV per atom above another structure of this formula, one from OQMD in space group I4/mcm.", "At its size, the gap in r²SCAN+rVV10 is typically 20 to 40% too narrow, by our tests, and can be under half the real one."]}, "run_times": {"this_property": ["HSE06 single point with band energies (8 atoms, 100 k-points, bands at 3 k-points): 17 s on 16 vCPUs (AMD EPYC).", "r²SCAN+rVV10 single point with independent-particle optics (8 atoms, 180 k-points, 65 bands, k·p interpolation between the k-points): 23 s on 16 vCPUs (AMD EPYC).", "r²SCAN+rVV10 single point with independent-particle optics (8 atoms, 180 k-points, 1 k-point for the optics, 13 empty bands): 11 s on 16 vCPUs (AMD EPYC).", "Together these used 14 vCPU-minutes."]}}